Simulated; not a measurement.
{"formula": "W2CoIr5", "space_group": "Amm2", "property": "Mössbauer parameters", "of": {"nucleus": "193Ir"}, "method": {"name": "r²SCAN", "program": "dft", "known_error": "These runs use the DFT code's usual PAW data, as the ground state did."}, "notes": ["The hyperfine field rests on the calculated magnetic order, leaves out its orbital and dipolar parts, which can be as large, and isn't given as a value. It has hardly been tested at this nucleus, and may be several times off.", "Spin–orbit coupling is left out, which can move the gradients at and beside W and Ir. In our tests it moved some heavy elements' by next to nothing, and Bi's in Bi₂Se₃ by over half.", "The gradients are those of the magnetic state, whose order, uneven filling of the orbitals or slight distortion can give a site a gradient or an asymmetry that the structure's symmetry forbids.", "Where the asymmetry is near 1, the signs and Vzz's axis say little.", "The remaining notes are on the crystal's structure and ground state.", "r²SCAN puts the magnetic metals Cr, Fe and Co too low in energy beside many of their compounds, so one that has been made can seem unstable, most of all where that element is among its competing phases.", "r²SCAN can give a metal moments that are too large, or that the real one lacks, and can choose the wrong order."], "caution": "Some of these results are doubtful; see the notes after them.", "structure": {"cell": {"a": 4.364, "b": 5.468, "c": 9.454}, "sites": [["W", "2a", 0, 0, 0], ["W", "2b", 0.5, 0, 0.3375], ["Co", "2a", 0, 0, 0.5002], ["Ir", "2b", 0.5, 0, 0.8307], ["Ir", "4d", 0, 0.2485, 0.7522], ["Ir", "4e", 0.5, 0.2467, 0.5793]], "relaxed_in": "r²SCAN", "starting_structure": "a calculated one from the Open Quantum Materials Database"}, "values": {"sites": {"Ir1": {"isomer_shift_mm_per_s": 0.67, "quadrupole_splitting_mm_per_s": -1.0, "Vzz_1e21_V_per_m2": -6.47, "asymmetry": 0.09, "Vzz_axis": "along a", "contact_hyperfine_field_T": null}, "Ir2": {"isomer_shift_mm_per_s": 0.6, "quadrupole_splitting_mm_per_s": 1.18, "Vzz_1e21_V_per_m2": 6.7, "asymmetry": 0.97, "contact_hyperfine_field_T": null}, "Ir3": {"isomer_shift_mm_per_s": 0.63, "quadrupole_splitting_mm_per_s": -0.44, "Vzz_1e21_V_per_m2": -2.6, "asymmetry": 0.75, "Vzz_axis": "along a", "contact_hyperfine_field_T": null}}, "mean_isomer_shift_mm_per_s": 0.62}, "ground_state": {"method": "r²SCAN", "program": "dft", "energy_above_hull_meV_per_atom": 18, "magnetic_order": "antiferromagnetic"}, "notes_on_the_results": {"notes": ["The parameters are for atoms at rest. Velocities are for the γ ray of 73 keV. The splitting has the sign of eQVzz, for the ground level's tabulated quadrupole moment Q of +751 mb (Stone, IAEA, INDC(NDS)-0833, 2021). A site's number counts its element's sites in the structure's order.", "At Ir1 the calculation gives a contact hyperfine field of size 7.5 T.", "At Ir2 the asymmetry is so near 1 that the quadrupole splitting and Vzz have no sign.", "At Ir2 the calculation gives a contact hyperfine field of size 5.0 T.", "At Ir3, a coarser mesh of k-points changes the quadrupole splitting by 0.04 mm/s.", "At Ir3 the calculation gives a contact hyperfine field of size 7.8 T.", "By Löwdin's projections in the DFT code, Ir1's d orbitals hold 7.85 electrons, and dxy + dx²−y² − (dxz + dyz)/2 − dz² is +0.02, with z along the axis of Vzz; Ir2's d orbitals hold 7.90 electrons, and dxy + dx²−y² − (dxz + dyz)/2 − dz² is +0.06, with z along the axis of Vzz; Ir3's d orbitals hold 7.90 electrons, and dxy + dx²−y² − (dxz + dyz)/2 − dz² is −0.03, with z along the axis of Vzz. These counts move charge from anions to cations, so they compare only between sites with like neighbours, and to about 0.03 electron. A positive imbalance makes Vzz more positive, but uneven p orbitals, which aren't counted, often outweigh it.", "The isomer shift is against Ir metal, from the density at the nucleus by a straight line that is fitted to the measured shifts of 7 sites. So few sites make the known error itself unsure, and five of them are complex ions, which we calculated in salts of our own choice."]}, "run_times": {"this_property": ["r²SCAN single point with electric field gradients (16 atoms, 880 k-points, spin-polarised): 4.0 min on 16 vCPUs (Intel Xeon).", "r²SCAN single point with electric field gradients on a coarser k-mesh as a check (16 atoms, 392 k-points, spin-polarised): 2.0 min on 16 vCPUs (Intel Xeon).", "r²SCAN single point (16 atoms, 500 k-points, spin-polarised): 1.7 min on 16 vCPUs (AMD EPYC).", "Together these used 2.1 vCPU-hours."]}}